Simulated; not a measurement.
{"formula": "AcScNpO6", "space_group": "P-31c", "property": "band gap", "method": {"name": "HSE06, without phonons or spin–orbit coupling", "program": "dft", "known_error": "We have no test on such magnets, and in our tests on four magnetic dioxides of actinides HSE06 missed the measured gap by 0.3 eV on average."}, "notes": ["The least direct gap is taken within one spin.", "Spin–orbit coupling, which is left out, splits a partly filled f shell, and may change this gap markedly.", "The remaining notes are on the crystal's structure and ground state.", "A partly filled 5f shell has several states in r²SCAN, and a calculation can end in one that is up to 0.1 eV per atom above the lowest, with another gap and another ranking of the magnetic orders.", "The ground state's moments on neptunium are the spins alone, without the orbital moments that spin–orbit coupling brings. The real moments on neptunium, and their order, may be quite different, or they may vanish.", "r²SCAN puts the filled 5f levels of neptunium too high and the empty ones too low, so the real gap may be much wider than r²SCAN's, as it was by 1.5 to 2 eV in our tests of three dioxides.", "r²SCAN can choose the wrong magnetic order, or give one to a crystal that really has none."], "caution": "The crystal's structure or ground state is in some doubt; see the notes after the results.", "structure": {"cell": {"a": 5.567, "c": 10.528}, "sites": [["Sc", "2c", "1/3", "2/3", 0.25], ["Ac", "2b", 0, 0, 0], ["Np", "2d", "2/3", "1/3", 0.25], ["O", "12i", 0.0067, 0.3705, 0.6446]], "relaxed_in": "r²SCAN", "starting_structure": "a calculated one from the Alexandria database"}, "values": {"band_gap_eV": 3.86, "gap_type": "indirect", "valence_top_at": "Γ", "conduction_bottom_at": "M", "least_direct_gap_eV": 3.9, "least_direct_gap_at": "Γ", "band_gap_with_spin_orbit_eV": null}, "ground_state": {"method": "r²SCAN", "program": "dft", "energy_above_hull_meV_per_atom": 0, "band_gap_eV": 2.14, "band_gap_with_spin_orbit_eV": 1.81, "magnetic_order": "ferromagnetic", "kind_of_order_is_decided_in_this_method": false}, "notes_on_the_results": {"notes": ["Both edges belong to the majority spin.", "HSE06 with spin–orbit coupling isn't set up here for magnets. The change that the coupling makes in r²SCAN would leave a gap of 3.53 eV, but what it does to this partly filled shell there needn't hold in HSE06.", "The remaining notes are on the crystal's structure and ground state.", "The magnetic order is undecided, since the lowest states are too close to rank with confidence.", "The gap depends on the order: in r²SCAN and on the same k-points, another state, with opposed spins and no net moment, has a gap that is 0.05 eV wider."]}, "run_times": {"this_property": ["HSE06 single point with band energies, 2 runs (18 atoms, 32 k-points, bands at 1 k-point, spin-polarised): 85 s to 1.9 min each on 32 vCPUs.", "PBEsol+U single point, 2 runs (18 atoms, 12 k-points, spin-polarised): 25 s each on 4 vCPUs (Intel Xeon).", "PBEsol+U search for the lowest filling of the orbitals (18 atoms, 12 k-points, spin-polarised, light settings): 2.5 min on 4 vCPUs (Intel Xeon).", "Together these used 2.0 vCPU-hours."]}}